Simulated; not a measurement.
{"formula": "Mg2Si", "space_group": "Fm-3m", "property": "the elastic constants, and the bulk, shear and Young's moduli", "method": {"name": "small strains, starting from the crystal as relaxed in LDA", "program": "our DFT code", "run_in": "LDA", "as_run": ["Our DFT code strained the relaxed crystal, in LDA."], "in_general": "The cell is strained slightly along each independent direction, its atoms are relaxed, and the elastic constants are read from the stresses, in the ground state's own method and magnetic order. The moduli are Hill's means for a dense polycrystal at 0 K. They say how a perfect crystal gives at first, and nothing of when it yields or breaks. Our DFT code, VASP or ABINIT gives the forces and stresses, and our own scripts fit the constants to them. Outside our DFT code they also relax the atoms, and they correct VASP's stress for its cutoff."}, "notes": ["Our DFT code strained the relaxed crystal, in LDA."], "structure": {"cell": {"a": 6.26}, "sites": [["Mg", "8c", 0.25, 0.25, 0.25], ["Si", "4a", 0, 0, 0]], "relaxed_in": "LDA", "starting_structure": "a measured one from the Crystallography Open Database"}, "values": {"bulk_modulus_in_GPa": 59, "shear_modulus_in_GPa": 49, "Young's_modulus_in_GPa": 115}, "notes_on_the_results": {"notes": ["Elastic constants in GPa (atoms relaxed under strains of about 1%): C₁₁ = 124, C₁₂ = 26.5, C₄₄ = 49.2.", "A polycrystal, by Hill's mean: bulk modulus 59.1 GPa, shear modulus 49.1 GPa, Young's modulus 115 GPa, Poisson's ratio 0.17."]}, "run_times": {"this_calculation": ["Our DFT code, LDA relaxation in a fixed cell for the elastic constants, 2 runs (3 atoms, 17×17×17 k-mesh, 3 steps): 6 to 32 s each on 16 vCPUs (Intel Xeon)."]}}